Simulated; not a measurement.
{"material": "amorphous Al₇₃Sc₂₇ oxide", "family": "amorphous high-κ oxides", "design": {"base": "Al", "second": "Sc", "second_percent": 27, "third": null, "third_percent": 0, "fourth": null, "fourth_percent": 0, "nitrogen": 0}, "nominal_atomic_percent": {"Al": 29.2, "O": 60.0, "Sc": 10.8}, "method": "One cell of this glass, which learned potentials quenched from the melt and DFT then relaxed. One cell's values scatter about the glass's. Springs kept the hot anions from pairing. So fast a quench leaves more disorder than a real glass has, and the composition may really crystallise or unmix. VASP then calculated the cells in r²SCAN+rVV10 at one k-point, without spin. A cell counts as relaxed if no force is over 0.15 eV/Å. A learned potential proposes how the ions follow a strain or a field, and directions in which it slides are pinned. That can leave one cell's modulus a fifth too high. The moduli are Voigt's averages, an upper bound. Neighbours are counted within 1.32 times the cation's usual distance to its three nearest anions, and their means are over the cations. The mean bond length averages each kind of bond's median. The formation energy is from the elements' crystals and molecules, whose runs had their own cutoff and k-meshes, with no correction. The electrons' responses are plain r²SCAN's. The spectrum is of independent electrons on a finer mesh, with the empty bands raised by HSE06's shift. Tauc's line is fitted where α is 30,000 to 200,000 per cm, and no gap is given where it ends well below the cells' lowest transitions. The index is at 633 nm, from ε∞ in a finite field, with that spectrum's dispersion.", "check_against_measurements": {"summary": "Against measurements on dense films and bulk glasses of oxides and oxynitrides, this method's mean error, and its root-mean-square error in a change, were: density 1% low and 5% (45 cases); Young's modulus 18% low and 21% (29 cases); index 1% high and 3% (34 cases); dielectric constant κ 3% low and 37% (76 cases); Tauc gap 13% low and 23% (31 cases, and 1 with no value). Over amorphous materials of all sorts, they were 1% high and 2% for 50 bond lengths, and 1% high and 13% for 53 coordination numbers. No formation energy or thermal conductivity was compared.", "properties": {"density": {"bar": "met", "least_change_taken_as_resolved": "12%"}, "Young's modulus": {"bar": "missed, with an error in a change of 21% (23% among films), against a bar of 11% and 64% for predicting no change", "least_change_taken_as_resolved": "26%"}, "refractive index": {"bar": "missed, with an error in a change of 4.1% among films, against a bar of 3.5% and 19% for predicting no change", "least_change_taken_as_resolved": "7%"}, "dielectric constant κ": {"bar": "missed, with an error in a change of 37% (45% among films), against a bar of 15% and 90% for predicting no change", "least_change_taken_as_resolved": "57%"}, "Tauc gap": {"bar": "missed, with an error in a change of 23%, against a bar of 9% and 39% for predicting no change", "least_change_taken_as_resolved": "26%"}, "mean bond length": {"bar": "missed, with an error in a change of 2.7% among films, against a bar of 2% and 22% for predicting no change", "least_change_taken_as_resolved": "4%"}, "mean coordination number": {"bar": "missed, with an error in a change of 13% (15% among films), against a bar of 10% and 69% for predicting no change", "least_change_taken_as_resolved": "17%"}}}, "atoms_in_the_cell": {"Al": 30, "O": 60, "Sc": 10}, "density_g_per_cm3": 3.402, "youngs_modulus_gpa": 174.178, "mean_coordination": 4.95, "mean_bond_length_angstrom": 1.913, "formation_energy_ev_per_atom": -3.374, "static_dielectric_constant": 11.245, "refractive_index": 1.799, "tauc_gap_ev": 5.965, "bulk_modulus_gpa": 144.907, "shear_modulus_gpa": 67.009, "electronic_dielectric_constant": 3.173, "hse06_gap_between_levels_at_gamma_ev": 5.696, "failures": [], "structure_from_the_learned_potential": {"cubic_cell_side_angstrom": 10.285, "positions_angstrom": {"Al": [[9.722, 4.358, 4.605], [4.702, 1.673, 2.162], [0.702, 7.572, 2.461], [10.128, 3.268, 7.59], [6.952, 7.885, 2.094], [9.057, 9.922, 1.203], [7.14, 8.046, 7.054], [5.664, 3.225, 8.245], [3.007, 2.441, 7.3], [5.77, 1.28, 5.227], [0.618, 8.837, 4.941], [0.489, 1.188, 9.214], [6.47, 0.03, 9.138], [4.51, 8.829, 0.949], [8.246, 9.953, 4.15], [5.022, 5.584, 0.367], [5.75, 8.558, 4.749], [0.788, 1.655, 4.84], [5.343, 5.809, 3.485], [3.202, 0.124, 5.97], [3.255, 10.092, 9.069], [7.323, 4.431, 5.741], [9.62, 4.937, 1.398], [8.512, 6.83, 4.246], [2.089, 5.242, 6.483], [9.364, 7.234, 0.041], [2.885, 7.132, 4.097], [4.464, 3.676, 5.056], [0.97, 8.687, 7.658], [7.646, 5.171, 8.881]], "O": [[5.179, 2.304, 3.847], [0.402, 6.481, 1.008], [0.087, 7.62, 8.943], [7.646, 8.277, 5.333], [0.372, 9.057, 1.409], [9.895, 0.023, 5.104], [0.061, 7.841, 6.333], [2.861, 8.274, 0.918], [3.76, 4.777, 3.811], [4.336, 6.566, 9.25], [3.54, 0.698, 7.61], [1.402, 2.662, 8.35], [7.032, 6.619, 3.317], [8.455, 5.713, 0.191], [9.949, 2.284, 6.137], [3.211, 3.956, 6.321], [8.558, 3.412, 1.556], [6.958, 4.167, 7.4], [9.697, 8.04, 3.714], [4.754, 10.091, 5.157], [6.425, 1.758, 8.841], [7.811, 6.78, 8.06], [8.57, 5.696, 5.615], [1.923, 5.91, 8.088], [2.138, 0.756, 10.058], [8.764, 0.572, 2.702], [1.987, 9.222, 6.104], [3.948, 3.096, 8.722], [0.792, 3.772, 1.127], [8.115, 3.458, 4.49], [5.867, 4.82, 4.899], [4.612, 7.424, 3.856], [2.847, 6.63, 5.766], [3.189, 5.106, 0.667], [7.399, 0.743, 5.329], [6.232, 2.138, 1.447], [5.656, 4.927, 1.974], [9.317, 4.594, 8.385], [5.575, 7.454, 1.118], [3.281, 2.608, 1.702], [7.62, 0.113, 0.165], [1.757, 6.218, 3.115], [1.891, 8.589, 3.616], [4.21, 10.268, 1.97], [5.453, 7.873, 6.511], [7.354, 9.61, 7.805], [9.18, 2.008, 8.554], [2.572, 8.54, 8.518], [0.657, 3.279, 3.864], [2.387, 1.646, 5.638], [9.923, 1.134, 0.5], [5.195, 2.506, 6.365], [4.887, 9.661, 9.661], [8.351, 8.216, 1.103], [9.427, 5.46, 3.18], [0.466, 4.704, 6.162], [1.222, 0.976, 3.185], [6.131, 4.51, 9.628], [0.22, 10.217, 8.016], [6.717, 9.216, 3.277]], "Sc": [[10.127, 2.149, 2.233], [7.823, 2.091, 0.043], [2.272, 4.337, 2.583], [9.801, 6.259, 7.381], [6.9, 3.5, 2.716], [3.838, 7.221, 7.518], [2.216, 6.766, 9.955], [2.059, 10.083, 1.84], [8.86, 0.691, 6.918], [2.618, 3.234, 10.208]]}}, "structure_relaxed_by_dft": {"cubic_cell_side_angstrom": 10.27, "positions_angstrom": {"Al": [[9.702, 4.343, 4.602], [4.692, 1.669, 2.167], [0.711, 7.572, 2.447], [10.112, 3.262, 7.578], [6.941, 7.864, 2.094], [9.047, 9.909, 1.196], [7.128, 8.034, 7.036], [5.654, 3.218, 8.231], [3.01, 2.434, 7.292], [5.767, 1.285, 5.222], [0.622, 8.825, 4.932], [0.489, 1.183, 9.196], [6.458, 0.023, 9.123], [4.503, 8.811, 0.958], [8.235, 9.935, 4.144], [5.013, 5.57, 0.364], [5.744, 8.548, 4.739], [0.791, 1.653, 4.836], [5.328, 5.798, 3.487], [3.204, 0.119, 5.961], [3.253, 10.072, 9.055], [7.305, 4.427, 5.738], [9.602, 4.936, 1.395], [8.508, 6.818, 4.239], [2.085, 5.238, 6.464], [9.348, 7.233, 0.04], [2.882, 7.139, 4.087], [4.453, 3.669, 5.056], [0.968, 8.668, 7.642], [7.633, 5.166, 8.874]], "O": [[5.16, 2.304, 3.847], [0.398, 6.476, 1.005], [0.078, 7.61, 8.924], [7.644, 8.265, 5.319], [0.375, 9.048, 1.393], [9.883, 0.023, 5.097], [0.062, 7.818, 6.315], [2.852, 8.261, 0.92], [3.751, 4.764, 3.806], [4.324, 6.553, 9.242], [3.539, 0.692, 7.6], [1.4, 2.65, 8.33], [7.024, 6.596, 3.314], [8.439, 5.712, 0.193], [9.934, 2.286, 6.122], [3.203, 3.952, 6.315], [8.543, 3.412, 1.551], [6.952, 4.16, 7.397], [9.692, 8.027, 3.704], [4.755, 10.079, 5.152], [6.41, 1.749, 8.83], [7.798, 6.77, 8.043], [8.56, 5.682, 5.606], [1.918, 5.905, 8.069], [2.137, 0.758, 10.038], [8.754, 0.569, 2.697], [1.986, 9.206, 6.1], [3.941, 3.101, 8.712], [0.784, 3.773, 1.12], [8.091, 3.453, 4.484], [5.846, 4.822, 4.911], [4.607, 7.418, 3.842], [2.838, 6.626, 5.75], [3.176, 5.091, 0.667], [7.393, 0.742, 5.322], [6.223, 2.132, 1.45], [5.633, 4.918, 1.971], [9.305, 4.583, 8.383], [5.566, 7.436, 1.115], [3.268, 2.593, 1.697], [7.625, 0.114, 0.151], [1.769, 6.224, 3.096], [1.888, 8.592, 3.607], [4.203, 10.251, 1.973], [5.443, 7.855, 6.49], [7.341, 9.595, 7.786], [9.164, 2.0, 8.538], [2.563, 8.522, 8.511], [0.655, 3.272, 3.859], [2.391, 1.645, 5.631], [9.924, 1.139, 0.502], [5.189, 2.506, 6.365], [4.879, 9.639, 9.654], [8.339, 8.207, 1.112], [9.421, 5.445, 3.176], [0.463, 4.695, 6.151], [1.22, 0.977, 3.183], [6.127, 4.494, 9.624], [0.22, 10.197, 8.002], [6.709, 9.199, 3.268]], "Sc": [[10.105, 2.148, 2.234], [7.81, 2.097, 0.041], [2.273, 4.336, 2.569], [9.787, 6.242, 7.367], [6.89, 3.504, 2.709], [3.825, 7.207, 7.508], [2.209, 6.751, 9.947], [2.058, 10.085, 1.83], [8.849, 0.689, 6.911], [2.598, 3.224, 10.191]]}}, "run_times": ["melt and quench on the learned potential PET-MAD-S 1.6 (with VASP's single points, to correct its pressure), 6 runs (100 atoms): 3,797 to 9,263 s each on 4 vCPUs (AMD EPYC, Intel Xeon).", "r²SCAN+rVV10 relaxation in VASP, 6 runs (100 atoms): 424 to 1,537 s each on 16 vCPUs (AMD EPYC, Intel Xeon).", "r²SCAN response to a field in VASP, 4 runs (100 atoms): 538 to 1,634 s each on 16 vCPUs (AMD EPYC, Intel Xeon).", "r²SCAN+rVV10 force constants in VASP, 4 runs (100 atoms): 438 to 1,056 s each on 16 vCPUs (AMD EPYC, Intel Xeon).", "r²SCAN+rVV10 elastic constants in VASP, 6 runs (100 atoms): 729 to 2,245 s each on 16 vCPUs (AMD EPYC, Intel Xeon).", "HSE06 levels in VASP, 4 runs (100 atoms): 131 to 293 s each on 16 vCPUs (AMD EPYC).", "r²SCAN optical spectrum in VASP, 4 runs (100 atoms): 476 to 1,257 s each on 16 vCPUs (AMD EPYC)."]}